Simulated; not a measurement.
{"title": "Dissociative adsorption, on bare Cu(110): SiH₂Cl₂ dissociates at its bond to Cl", "sort": "dissociative adsorption", "process": "Steps of this sort occur in chemical vapour and atomic layer deposition. These molecules and this surface are one of many combinations that were calculated for comparison, and need not be a working process.", "equation": "SiH₂Cl₂ → SiH₂Cl* + Cl*", "notation": "A star marks what is bound to the surface.", "surface": "bare Cu(110)", "molecules": ["SiH₂Cl₂, dichlorosilane (DCS)"], "series": [{"series": "on several surfaces: SiH₂Cl₂ dissociates at its bond to Cl", "what_changes": "the surface", "here": "bare Cu(110)"}], "method": {"slab": "The slab was cut from the bulk crystal, with 6 atomic layers. The lowest 2 are held at the bulk's places. The cell has r²SCAN+rVV10's own lattice constants. For this record DFT relaxed all but the 24 held atoms of the slab's 72 (Cu₇₂), in a periodic cell of 10.07 by 10.68 Å at 90° (1.08 nm²) that is 25 Å high.", "dft": "Plane-wave PAW DFT in our DFT code, with a cutoff of 510 eV (around which the plane waves fade out), a 4×4 mesh of k-points shifted from Γ by 0.5 and 0.5 of a step, Gaussian smearing of 0.2 eV and a dipole correction. Each gas is one molecule in a box, at the same cutoff. Structures were converged on r²SCAN+rVV10's own forces, to 0.03 eV/Å unless a doubt says otherwise, by our optimiser, in which a learned potential only chooses the next point. Each energy is then a single point with a search for lower electronic states, magnetic ones included. The values in rev-vdW-DF2 and RPBE are such single points on r²SCAN+rVV10's structures, and not those methods' own minima or saddles. RPBE has no dispersion term, so can put a state that dispersion binds, as it does a large adsorbed molecule, far too high.", "search": "Paths were searched with the potential PET-MAD (PET-MAD-S 1.6, learned from r²SCAN without spin), with D3(BJ) added. From 18 choices of reacting atoms it relaxed 224 poses with the bonds half made, tried to climb from 40 of them to saddles, and drove the bonds from 20 other starts, and found 8 paths, repeats included. The choices were of these sorts: over one Cu atom; with the molecule's Si brought to a Cu atom bonded to seven Cu, and its Cl to a Cu atom bonded to seven Cu; with the molecule's Si brought to a Cu atom bonded to seven Cu, and its Cl to a Cu atom bonded to eleven Cu; with the molecule's Si brought to a Cu atom bonded to eleven Cu, and its Cl to a Cu atom bonded to seven Cu; with the molecule's Si brought to a Cu atom bonded to eleven Cu, and its Cl to a Cu atom bonded to eleven Cu; with only the ligand brought to a Cu atom bonded to seven Cu. A second learned potential made 164 further searches for saddles and relaxed 200 poses of the adsorbed gas. The path that is given began as the second potential's proposal. 7 of the lowest paths were then tried in DFT. The record gives one that runs downhill from the gas if there is one, and otherwise the lowest, preferring those without side reactions. Each saddle has a negative curvature in DFT, and was followed down on both sides. A lower path, or another reaction altogether, may exist. Any barrier between the gas and the path's start wasn't searched for in DFT.", "zero_point_terms": "They are harmonic, from the vibrations of 6 atoms at and around the reacting bonds, with all the others held. Each is for r²SCAN+rVV10's own states, and needn't suit a method whose value is between others.", "warnings": "The optimiser's points go through the program's interface for dynamics, which can warn of a trajectory's energy whenever the search jumps to an unrelated structure. A real change of electronic state at a given structure shows against its single point, and is then listed as a doubt."}, "known_errors": ["This sort of step missed our check against measurements. Against 10 barriers from the gas to the dissociation of H₂, CH₄ and NH₃ on elemental metals, derived from experiments, r²SCAN+rVV10 was off by 0.34 eV on average (55% of their mean size), and too low in 9. Of 24 differences over 0.3 eV between those cases, r²SCAN+rVV10 had the right sign in 24, and was off by 0.26 eV (35%) on average. Most of the references are for a rigid face, where ours relaxes. That of H₂ on Ru is on the way in from the gas, where ours is a later saddle. No precursor was checked.", "In 97 random steps of this kind, searched with one potential, a second search with twice the tries found a path more than 0.1 eV lower, or one with no barrier, in 16, where barriers averaged 0.9 eV. Three slower ones hadn't ended, and neither search can find a mechanism that wasn't among its routes.", "On our structures, mostly of non-metals, VASP's single points repeated 133 of r²SCAN+rVV10's barriers to 0.008 eV on average (1% of their mean size), and 159 reaction energies to 0.012 eV (1%). A finer k-mesh moved such values by under 0.01 eV on average (under 1%), and by 0.17 eV at most.", "Energies are electronic ones, extrapolated to no smearing, with no zero-point, thermal or entropy terms and no spin–orbit coupling. They hold for this slab and coverage, and the slab's size wasn't varied for this case."], "doubts": ["Some of these results are doubtful; see the notes after them."], "reacting_bonds": {"site_and_mechanism": "with only the ligand brought to a Cu atom bonded to seven Cu", "bonds_to_break": ["Si73–Cl77"], "pairs_that_the_search_drew_together": ["Cl77–Cu67"]}, "outcome": "One saddle was found on the path.", "values": [{"quantity": "barrier", "definition": "The energy of the saddle less that of the path's start.", "eV": {"r²SCAN+rVV10": 0.05, "rev-vdW-DF2": 0.03, "RPBE": 0.05}, "agreement": "The slab's 2 methods with dispersion span 0.02 eV.", "zero_point_term_to_add_eV": {"r²SCAN+rVV10": -0.02}}, {"quantity": "saddle's energy from the gas", "definition": "The energy of the saddle less that of the reactants apart. It's negative where the saddle lies below the gas's level.", "eV": {"r²SCAN+rVV10": -1.33, "rev-vdW-DF2": -0.73, "RPBE": 0.42}, "agreement": "The slab's 2 methods with dispersion agree on the sign, and span 0.60 eV, or 45% of r²SCAN+rVV10's value. RPBE, without dispersion, has the opposite sign to r²SCAN+rVV10.", "zero_point_term_to_add_eV": {"r²SCAN+rVV10": -0.06}}, {"quantity": "reverse barrier, with further reactions", "definition": "The energy of the saddle less that of the path's end. It isn't that of the equation as written, since other bonds have changed too (in the path's end, Cu58–Si73, Cu63–Cl76, Cu67–Si73, Cu69–Si73, Cu70–Si73, Cu72–Si73 and Cu72–Cl76 formed, and Si73–Cl76 parted).", "eV": {"r²SCAN+rVV10": 1.11, "rev-vdW-DF2": 0.98, "RPBE": 1.0}, "agreement": "The slab's 2 methods with dispersion span 0.13 eV, or 12% of r²SCAN+rVV10's value.", "zero_point_term_to_add_eV": {"r²SCAN+rVV10": 0.01}}, {"quantity": "largest rise", "definition": "Each method's own largest rise from one state to a later one, between the reactants and the products, among the states that it calculated. In r²SCAN+rVV10 it's from the path's start to the saddle.", "eV": {"r²SCAN+rVV10": 0.05, "rev-vdW-DF2": 0.03, "RPBE": 0.42}, "agreement": "The slab's 2 methods with dispersion span 0.02 eV.", "zero_point_term_to_add_eV": {"r²SCAN+rVV10": -0.02}}, {"quantity": "adsorption energy", "definition": "The energy of the path's start less that of the reactants apart. It's negative where the gas binds, before it reacts. Only places near the reacting sites were searched.", "eV": {"r²SCAN+rVV10": -1.37, "rev-vdW-DF2": -0.76, "RPBE": 0.37}, "agreement": "The slab's 2 methods with dispersion agree on the sign, and span 0.61 eV, or 45% of r²SCAN+rVV10's value. RPBE, without dispersion, has the opposite sign to r²SCAN+rVV10.", "zero_point_term_to_add_eV": {"r²SCAN+rVV10": -0.04}}, {"quantity": "reaction energy, with further reactions", "definition": "The energy of the path's end less that of the reactants apart. It's negative where the step releases energy. The product is the minimum in which this path ends, and may not be the lowest. It isn't that of the equation as written, since other bonds have changed too (in the path's end, Cu58–Si73, Cu63–Cl76, Cu67–Si73, Cu69–Si73, Cu70–Si73, Cu72–Si73 and Cu72–Cl76 formed, and Si73–Cl76 parted).", "eV": {"r²SCAN+rVV10": -2.44, "rev-vdW-DF2": -1.71, "RPBE": -0.58}, "agreement": "The slab's 2 methods with dispersion agree on the sign, and span 0.73 eV, or 30% of r²SCAN+rVV10's value. RPBE, without dispersion, has the same sign as r²SCAN+rVV10.", "zero_point_term_to_add_eV": {"r²SCAN+rVV10": -0.07}}, {"quantity": "reaction energy to the lowest product found", "definition": "The same equation's energy, to the lowest product of a separate search over sites and conformers, which a learned potential proposed and DFT relaxed. No path to that product was calculated. This case's series take this value. Its route or site, before it relaxed: over one Cu atom. In it Si73 is bonded to H75, H74, Cl76, Cu69, Cu67, Cu55, Cu66 and Cu64; Cl77 is bonded to Cu71 and Cu68.", "eV": {"r²SCAN+rVV10": -2.17, "rev-vdW-DF2": -1.49, "RPBE": -0.49}, "agreement": "The slab's 2 methods with dispersion agree on the sign, and span 0.68 eV, or 31% of r²SCAN+rVV10's value. RPBE, without dispersion, has the same sign as r²SCAN+rVV10."}], "notes": ["In the potential, 2 of the 8 paths that were found reached the product with no saddle.", "No rate is given, since the barrier or the vibrations that were calculated don't support one."], "states": {"about": "All of these are r²SCAN+rVV10's, unless a key names another method. An atom's number is its place in the cell, and a bonded neighbour is any atom within about 1.3 times the sum of the covalent radii, which at a saddle can be a mere contact. Energies count from the surface before the step, with any arriving gas far away. An imaginary wavenumber is from DFT's curvature along a direction that the optimiser's model gave, so its size is a lower limit. Stiff vibrations are the harmonic ones above 1300 cm⁻¹, of the atoms around the reacting bonds alone. Where a molecule has no bound empty level, its LUMO is a state of its box. A d band's centre is taken from 10 eV below the Fermi level to 5 eV above. The dipole is the whole cell's, and is positive where its positive end is on top.", "in_order": [{"state": "the surface before the step", "is": "a minimum", "bonded_neighbours_Å": {"Cu67": "Cu47 2.45, Cu59 2.46, Cu58 2.46, Cu56 2.46, Cu55 2.46, Cu70 2.52, Cu64 2.52"}, "bader_charges_e": {"Cu67": 0.0}, "work_function_eV": 4.54, "d_band_centres_from_the_fermi_level_eV": {"Cu67": -2.46}, "dipole_e_Å": -0.02}, {"state": "the arriving gas", "is": "a molecule of SiH₂Cl₂", "lengths_Å": {"Si73–Cl77": 2.04}, "stiff_vibrations_per_cm": [2266, 2280], "bonded_neighbours_Å": {"Si73": "H75 1.47, H74 1.47, Cl76 2.04, Cl77 2.04", "Cl77": "Si73 2.04"}, "bader_charges_e": {"Si73": 2.91, "Cl77": -0.78}, "homo_lumo_gap_eV": {"r²SCAN+rVV10": 7.38}}, {"state": "the path's start", "is": "a minimum", "energy_eV": -1.37, "lengths_Å": {"Si73–Cl77": 2.22, "Cl77–Cu67": 2.37}, "stiff_vibrations_per_cm": [1424, 1439], "bonded_neighbours_Å": {"Cu67": "Cl77 2.37, Cu56 2.44, Cu47 2.46, Cu59 2.49, Cu64 2.49, Cu55 2.51, Cu58 2.56, Cu70 2.60", "Si73": "H75 1.66, H74 1.66, Cl76 2.22, Cl77 2.22, Cu58 2.40, Cu70 2.46, Cu69 2.46", "Cl77": "Si73 2.22, Cu67 2.37"}, "bader_charges_e": {"Cu67": 0.13, "Si73": 1.93, "Cl77": -0.69, "sum over the atoms from the gas": -0.56}, "work_function_eV": 4.72, "dipole_e_Å": -0.19, "other_bonds_since_the_reactants": "Cu58–Si73, Cu69–Si73, Cu69–H74, Cu70–Si73, Cu70–H75 and Cu72–Cl76 formed"}, {"state": "the saddle", "is": "a saddle", "energy_eV": -1.33, "lengths_Å": {"Si73–Cl77": 2.41, "Cl77–Cu67": 2.25}, "imaginary_wavenumber_per_cm": 80, "stiff_vibrations_per_cm": [1629, 1681], "bonded_neighbours_Å": {"Cu67": "Cl77 2.25, Cu47 2.43, Cu56 2.45, Cu59 2.47, Cu64 2.49, Cu55 2.50, Cu58 2.52, Cu70 2.59", "Si73": "H75 1.57, H74 1.57, Cu58 2.38, Cu69 2.46, Cu70 2.46, Cl77 2.41, Cl76 2.41", "Cl77": "Cu67 2.25, Si73 2.41"}, "bader_charges_e": {"Cu67": 0.15, "Si73": 1.8, "Cl77": -0.63, "sum over the atoms from the gas": -0.68}, "work_function_eV": 4.84, "dipole_e_Å": -0.25, "other_bonds_since_the_reactants": "Cu58–Si73, Cu69–Si73, Cu69–H74, Cu70–Si73, Cu70–H75 and Cu72–Cl76 formed"}, {"state": "the path's end", "is": "a minimum", "energy_eV": -2.44, "lengths_Å": {"Si73–Cl77": 3.44, "Cl77–Cu67": 2.3}, "stiff_vibrations_per_cm": [1450, 2165], "bonded_neighbours_Å": {"Cu67": "Cl77 2.30, Si73 2.42, Cu70 2.48, Cu59 2.53, Cu56 2.56, Cu58 2.56, Cu55 2.57, Cu47 2.57, Cu64 2.58", "Si73": "H75 1.49, H74 1.64, Cu69 2.35, Cu58 2.36, Cu72 2.42, Cu67 2.42, Cu70 2.54", "Cl77": "Cu64 2.22, Cu67 2.30"}, "bader_charges_e": {"Cu67": 0.16, "Si73": 1.27, "Cl77": -0.56, "sum over the atoms from the gas": -1.04}, "work_function_eV": 5.08, "dipole_e_Å": -0.39, "other_bonds_since_the_reactants": "Cu58–Si73, Cu63–Cl76, Cu64–Cl77, Cu67–Si73, Cu69–Si73, Cu69–H74, Cu70–Si73, Cu72–Si73 and 1 more formed, and Si73–Cl76 parted"}]}, "structures": {"about": "Positions in Å of the reacting groups and the atoms that hold them, with the vacuum along +z. The slab is periodic in its plane, so two bonded atoms may be printed a cell apart. The minima and saddles are r²SCAN+rVV10's.", "the path's start": "Cu47 2.52 0.01 9.79; Cu55 1.22 -1.76 11.01; Cu56 1.24 1.80 11.05; Cu58 3.78 -1.78 11.04; Cu59 3.78 1.78 11.06; Cu63 7.60 -3.58 12.19; Cu64 -0.05 0.02 12.19; Cu67 2.44 0.05 12.25; Cu69 2.51 -3.53 12.26; Cu70 5.04 -0.03 12.26; Cu72 5.11 -3.60 12.25; Si73 3.78 -1.78 13.44; H74 2.58 -2.89 13.76; H75 4.97 -0.67 13.76; Cl76 5.12 -3.14 14.57; Cl77 2.43 -0.42 14.57", "the saddle": "Cu47 2.51 0.01 9.77; Cu55 1.23 -1.79 11.01; Cu56 1.24 1.80 11.04; Cu58 3.78 -1.78 11.05; Cu59 3.78 1.78 11.05; Cu63 7.58 -3.57 12.22; Cu64 -0.03 0.01 12.21; Cu67 2.46 0.03 12.21; Cu69 2.50 -3.55 12.30; Cu70 5.05 -0.02 12.30; Cu72 5.09 -3.59 12.21; Si73 3.78 -1.78 13.44; H74 2.76 -2.87 13.93; H75 4.80 -0.70 13.93; Cl76 5.42 -3.25 14.40; Cl77 2.13 -0.31 14.41", "the path's end": "Cu47 2.52 0.00 9.80; Cu55 1.24 -1.77 11.02; Cu56 1.27 1.78 11.04; Cu58 3.79 -1.79 11.04; Cu59 3.77 1.78 11.06; Cu63 7.61 -3.58 12.26; Cu64 -0.05 0.01 12.27; Cu67 2.53 0.00 12.38; Cu69 2.49 -3.58 12.31; Cu70 5.00 -0.03 12.24; Cu72 5.06 -3.55 12.35; Si73 3.68 -1.87 13.40; H74 2.34 -2.75 13.74; H75 4.13 -1.71 14.81; Cl76 6.46 -3.93 14.13; Cl77 1.09 0.27 14.15"}, "notes_on_the_results": {"doubts": ["By the path's end, Cu58–Si73, Cu63–Cl76, Cu67–Si73, Cu69–Si73, Cu70–Si73, Cu72–Si73 and Cu72–Cl76 formed, and Si73–Cl76 parted too. The equation doesn't show that, and the energies include it.", "Another proposed path, which might be lower, came to nothing in DFT. It reacted in another way first."]}, "run_times": ["search for the step's paths with the learned potential PET-MAD and D3(BJ) (77 atoms): 3,680 s on 16 vCPUs (AMD EPYC).", "first guesses at the step's saddles with the learned potential PET-MAD and D3(BJ) (77 atoms): 314 s on 16 vCPUs (AMD EPYC).", "searches for saddles and their ends with a learned potential, and not DFT, 3 runs (77 atoms): 30 to 435 s each on one shared H100.", "turning groups about their bonds, with no energies: 2 s on 4 vCPUs (Intel Xeon).", "relaxations with a learned potential, and not DFT, 2 runs (77 atoms): 17 to 18 s each on one shared H100.", "checks of the proposed structures with the learned potential PET-MAD and D3(BJ), 2 runs (77 atoms): 15 to 273 s each on 8 vCPUs (AMD EPYC).", "r²SCAN+rVV10 relaxation in our DFT code, with the learned potential PET-MAD choosing the steps, 7 runs (72 to 77 atoms): 149 to 677 s each on 16 vCPUs (AMD EPYC, Intel Xeon).", "r²SCAN+rVV10 single point in our DFT code, with a search for lower electronic states, 10 runs (72 to 77 atoms): 574 to 1,537 s each on 16 vCPUs (AMD EPYC, Intel Xeon, Intel Xeon 6975P-C).", "r²SCAN+rVV10 relaxation of a molecule in our DFT code, with the learned potential PET-MAD choosing the steps (5 atoms): 16 s on 8 vCPUs (AMD EPYC).", "r²SCAN+rVV10 single point of a molecule in our DFT code, with a search for lower electronic states (5 atoms): 19 s on 8 vCPUs (AMD EPYC).", "r²SCAN+rVV10 search for saddles and their ends in our DFT code, with the learned potential PET-MAD choosing the steps (77 atoms): 13,433 s on 16 vCPUs (Intel Xeon).", "search for the lowest product with the learned potential PET-MAD and D3(BJ) (77 atoms): 303 s on 16 vCPUs (AMD EPYC).", "rev-vdW-DF2 single point in our DFT code, with a search for lower electronic states, 2 runs (72 to 77 atoms): 458 to 827 s each on 16 vCPUs (Intel Xeon).", "RPBE single point in our DFT code, with a search for lower electronic states, 2 runs (72 to 77 atoms): 594 to 717 s each on 16 vCPUs (Intel Xeon).", "rev-vdW-DF2 single point of a molecule in our DFT code, with a search for lower electronic states (5 atoms): 14 s on 8 vCPUs (AMD EPYC).", "RPBE single point of a molecule in our DFT code, with a search for lower electronic states (5 atoms): 9 s on 8 vCPUs (AMD EPYC).", "rev-vdW-DF2 single points on 3 structures in our DFT code, with a search for lower electronic states (77 atoms): 1,701 s on 16 vCPUs (Intel Xeon 6975P-C).", "RPBE single points on 3 structures in our DFT code, with a search for lower electronic states (77 atoms): 2,375 s on 16 vCPUs (Intel Xeon).", "r²SCAN+rVV10 force constants by finite differences in our DFT code, 4 runs (72 to 77 atoms): 278 to 2,855 s each on 16 vCPUs (AMD EPYC, Intel Xeon, Intel Xeon 6975P-C).", "r²SCAN+rVV10 force constants by finite differences in our DFT code (5 atoms): 112 s on 8 vCPUs (AMD EPYC)."]}